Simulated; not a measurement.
{"formula": "Ti12InSn3", "space_group": "Pmmm", "property": "a calculation that gave no result", "of": {"calculation": "magnetocrystalline anisotropy", "settings": {"functional": "r2SCAN", "self-consistent": false}}, "method": {"name": "magnetocrystalline anisotropy, for the crystal as relaxed in r²SCAN", "program": "dft"}, "notes": ["The remaining notes are on the crystal's structure and ground state.", "r²SCAN can give a metal moments that are too large, or that the real one lacks, and can choose the wrong order."], "structure": {"cell": {"a": 5.273, "b": 5.274, "c": 10.546}, "sites": [["Ti", "2i", 0.2502, 0, 0], ["Ti", "2j", 0.25, 0, 0.5], ["Ti", "2r", 0, 0.5, 0.1253], ["Ti", "2r", 0, 0.5, 0.3751], ["Ti", "4v", 0.5, 0.2499, 0.2499], ["In", "1f", 0.5, 0.5, 0], ["Sn", "1h", 0.5, 0.5, 0.5], ["Sn", "2q", 0, 0, 0.2503]], "relaxed_in": "r²SCAN", "starting_structure": "a calculated one from the Alexandria database"}, "ground_state": {"method": "r²SCAN", "program": "dft", "energy_above_hull_meV_per_atom": 3, "magnetic_order": "ferromagnetic"}, "notes_on_the_results": {"notes": ["The anisotropy is not settled, since the spins' response to spin–orbit coupling could not be solved."]}, "run_times": {"this_calculation": ["r²SCAN single point with force-theorem magnetic anisotropy, stopped by an error (16 atoms, 128 k-points, spin-polarised): 6.1 min on 16 vCPUs (AMD EPYC)."]}}